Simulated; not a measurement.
{"formula": "La3ZnN", "space_group": "Pnma", "property": "electric field gradients and quadrupole couplings", "method": {"name": "r²SCAN+rVV10", "program": "dft", "known_error": "In our tests on 74 crystals, 83 quadrupole couplings of various elements lay typically 10% from the measured ones, and within 25% four times in five, though small ones can be far off."}, "notes": ["The gradients are for atoms at rest. Vzz is the tensor's principal value of largest size. A coupling is the size of eQVzz/h, for the isotope's tabulated quadrupole moment Q (Stone, IAEA, INDC(NDS)-0833, 2021). A site's number counts its element's sites in the structure's order."], "caution": "Some of these results are doubtful; see the notes after them.", "values": {"sites": {"La1": {"Vzz_1e21_V_per_m2": -20.7, "asymmetry": 0.06, "isotope": "139La", "quadrupole_coupling_size_MHz": 103, "highest_NQR_line_MHz": 22.1}, "La2": {"Vzz_1e21_V_per_m2": -25.2, "asymmetry": 0.17, "isotope": "139La", "quadrupole_coupling_size_MHz": 125, "highest_NQR_line_MHz": 26.8}, "Zn": {"Vzz_1e21_V_per_m2": -1.2, "asymmetry": 0.96, "isotope": "67Zn", "quadrupole_coupling_size_MHz": 3.53, "highest_NQR_line_MHz": 0.94}, "N": {"Vzz_1e21_V_per_m2": -0.58, "asymmetry": 0.65, "Vzz_axis": "at 37° to its shortest bond (to La)", "isotope": "14N", "quadrupole_coupling_size_MHz": 0.285, "highest_NQR_line_MHz": 0.26}}}, "structure": {"cell": {"a": 7.223, "b": 10.032, "c": 7.036}, "sites": [["La", "4c", 0.0098, 0.25, 0.0902], ["La", "8d", 0.2349, 0.0434, 0.7331], ["Zn", "4c", 0.4818, 0.25, 0.9828], ["N", "4a", 0, 0, 0]], "relaxed_in": "r²SCAN+rVV10", "starting_structure": "a calculated one from the Open Quantum Materials Database"}, "ground_state": {"method": "r²SCAN+rVV10", "program": "dft", "energy_above_hull_meV_per_atom": 0, "magnetic_order": "none"}, "notes_on_the_results": {"notes": ["By Löwdin's projections, N's p orbital along the axis of Vzz holds 1.39 electrons, and the two across it 1.37 each on average. These counts move charge from anions to cations, so they compare only between sites with like neighbours, and to about 0.03 electron. In our tests an imbalance of under 0.2 electron followed the gradient poorly.", "At La1, La2 and Zn, a coarser mesh of k-points may change the gradient by up to a quarter, or by 0.04 × 10²¹ V/m² where it is small.", "Where the asymmetry is near 1, Vzz's sign and axis say little."]}, "run_times": {"this_property": ["r²SCAN+rVV10 single point with electric field gradients, 2 runs (20 atoms): 28 s (200 k-points) and 42 s (392 k-points) on 16 vCPUs (Intel Xeon).", "r²SCAN+rVV10 single point (20 atoms, 200 k-points): 53 s on 16 vCPUs (Intel Xeon).", "Together these used 33 vCPU-minutes."]}}